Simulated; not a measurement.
{"series": "Core levels after adsorption of pyridine on the bare (100) faces of cubic nitrides and carbides", "what_changes": "the compound", "about": "These values are gathered from the members' own records, and the series may have further members that aren't given here. A pair of members is compared in the methods that have both. The methods disagree on it if two put it in opposite orders, each by more than any stated margin, and it's otherwise too close to tell if one is within that margin. Signs are counted likewise. A percentage is null where the mean size is within the margin. Agreement between methods doesn't show that they're right.", "quantities": [{"quantity": "N 1s binding energy from the Fermi level, in eV", "methods_and_checks": ["Plane-wave PAW DFT in VASP 6.6.1, as the difference of total energies with and without a core hole, corrected on a surface for the hole's periodic images. Each functional takes the same structure, which r²SCAN+rVV10 in our DFT code relaxed, mostly from a learned potential's proposal. Each element's binding energies are tied to one measured line, so the functionals' agreement on their size shows little, and it's their changes between members that test them. The runs have a frozen core, and on our test molecules r²SCAN's 2p shifts of Al, Si, P and S were on average 6 to 7% larger than all-electron PySCF's, by up to 0.6 eV, and some metals' were off by as large a share or more. A small shift whose initial- and final-state parts nearly cancel can be off by a larger one. A member with unlike atoms of an element gives the sort that its note names. Unless the quantity names an element, that atom can be of another element from one member to the next, as the one that binds comes first. Outside metals each face has its own zero, its vacuum level, so a change of binding energy between faces includes that of their potentials, and spectra wouldn't show it as it stands. Members can differ in their site and coverage, and their own records have the known errors."], "members": [{"member": "bare TiN(100)", "note": "1s of N in pyridine, bonded to 2 C, and to Ti of the surface; its sort is unchecked against measurements", "r²SCAN": 397.9, "RPBE": 397.84, "PBEsol": 397.94}, {"member": "bare cubic TaN(100), distorted", "note": "1s of N in pyridine, bonded to 2 C, and to Ta of the surface; its own record has a doubt; its sort is unchecked against measurements. Here the slab is probably too thin or too distorted, so Ta's lines may be off by 0.8 eV, which can be most of a shift, and others are less sure.", "r²SCAN": 398.34, "RPBE": 398.3, "PBEsol": 398.4}], "agreement": {"margin": 0.1, "all methods": {"on_each_member's_sign": {"agree": 2, "disagree": 0}, "on_each_pair's_order": {"agree": 1, "disagree": 0}}, "RPBE against r²SCAN": {"on_each_member's_sign": {"agree": 2, "disagree": 0}, "on_each_pair's_order": {"agree": 1, "disagree": 0}, "mean_difference": -0.05, "mean_absolute_difference_as_percent_of_the_mean_size": 0.0, "mean_absolute_difference_in_changes_between_members_as_percent_of_their_mean_size": 4.5}, "PBEsol against r²SCAN": {"on_each_member's_sign": {"agree": 2, "disagree": 0}, "on_each_pair's_order": {"agree": 1, "disagree": 0}, "mean_difference": 0.05, "mean_absolute_difference_as_percent_of_the_mean_size": 0.0, "mean_absolute_difference_in_changes_between_members_as_percent_of_their_mean_size": 4.5}}}, {"quantity": "shift from free pyridine's N bonded to 2 C, in eV", "methods_and_checks": ["Plane-wave PAW DFT in VASP 6.6.1, as the difference of total energies with and without a core hole, corrected on a surface for the hole's periodic images. Each functional takes the same structure, which r²SCAN+rVV10 in our DFT code relaxed, mostly from a learned potential's proposal. Each element's binding energies are tied to one measured line, so the functionals' agreement on their size shows little, and it's their changes between members that test them. The runs have a frozen core, and on our test molecules r²SCAN's 2p shifts of Al, Si, P and S were on average 6 to 7% larger than all-electron PySCF's, by up to 0.6 eV, and some metals' were off by as large a share or more. A small shift whose initial- and final-state parts nearly cancel can be off by a larger one. A member with unlike atoms of an element gives the sort that its note names. Unless the quantity names an element, that atom can be of another element from one member to the next, as the one that binds comes first. Outside metals each face has its own zero, its vacuum level, so a change of binding energy between faces includes that of their potentials, and spectra wouldn't show it as it stands. Members can differ in their site and coverage, and their own records have the known errors."], "members": [{"member": "bare TiN(100)", "note": "1s of N in pyridine, bonded to 2 C, and to Ti of the surface; counted from free pyridine's N bonded to 2 C; its sort is unchecked against measurements", "r²SCAN": -3.97, "RPBE": -4.02, "PBEsol": -3.83}, {"member": "bare cubic TaN(100), distorted", "note": "1s of N in pyridine, bonded to 2 C, and to Ta of the surface; counted from free pyridine's N bonded to 2 C; its own record has a doubt; its sort is unchecked against measurements. Here the slab is probably too thin or too distorted, so Ta's lines may be off by 0.8 eV, which can be most of a shift, and others are less sure.", "r²SCAN": -2.96, "RPBE": -3.0, "PBEsol": -2.79}], "agreement": {"margin": 0.1, "all methods": {"on_each_member's_sign": {"agree": 2, "disagree": 0}, "on_each_pair's_order": {"agree": 1, "disagree": 0}}, "RPBE against r²SCAN": {"on_each_member's_sign": {"agree": 2, "disagree": 0}, "on_each_pair's_order": {"agree": 1, "disagree": 0}, "mean_difference": -0.045, "mean_absolute_difference_as_percent_of_the_mean_size": 1.3, "mean_absolute_difference_in_changes_between_members_as_percent_of_their_mean_size": 1.0}, "PBEsol against r²SCAN": {"on_each_member's_sign": {"agree": 2, "disagree": 0}, "on_each_pair's_order": {"agree": 1, "disagree": 0}, "mean_difference": 0.155, "mean_absolute_difference_as_percent_of_the_mean_size": 4.5, "mean_absolute_difference_in_changes_between_members_as_percent_of_their_mean_size": 3.0}}}, {"quantity": "C 1s binding energy from the Fermi level, in eV", "methods_and_checks": ["Plane-wave PAW DFT in VASP 6.6.1, as the difference of total energies with and without a core hole, corrected on a surface for the hole's periodic images. Each functional takes the same structure, which r²SCAN+rVV10 in our DFT code relaxed, mostly from a learned potential's proposal. Each element's binding energies are tied to one measured line, so the functionals' agreement on their size shows little, and it's their changes between members that test them. The runs have a frozen core, and on our test molecules r²SCAN's 2p shifts of Al, Si, P and S were on average 6 to 7% larger than all-electron PySCF's, by up to 0.6 eV, and some metals' were off by as large a share or more. A small shift whose initial- and final-state parts nearly cancel can be off by a larger one. A member with unlike atoms of an element gives the sort that its note names. Unless the quantity names an element, that atom can be of another element from one member to the next, as the one that binds comes first. Outside metals each face has its own zero, its vacuum level, so a change of binding energy between faces includes that of their potentials, and spectra wouldn't show it as it stands. Members can differ in their site and coverage, and their own records have the known errors."], "members": [{"member": "bare TiN(100)", "note": "1s of C in pyridine, bonded to H and 2 C, and to Ti of the surface; the mean of 1 at 283.89 and 2 at 284.47 in r²SCAN; its sort is unchecked against measurements", "r²SCAN": 284.27, "RPBE": 284.21, "PBEsol": 284.28}, {"member": "bare cubic TaN(100), distorted", "note": "1s of C in pyridine, bonded to H and 2 C, and to Ta of the surface; the mean of 1 at 284.28 and 2 at 284.60 in r²SCAN; its own record has a doubt; its sort is unchecked against measurements. Here the slab is probably too thin or too distorted, so Ta's lines may be off by 0.8 eV, which can be most of a shift, and others are less sure.", "r²SCAN": 284.49, "RPBE": 284.45, "PBEsol": 284.52}], "agreement": {"margin": 0.1, "all methods": {"on_each_member's_sign": {"agree": 2, "disagree": 0}, "on_each_pair's_order": {"agree": 1, "disagree": 0}}, "RPBE against r²SCAN": {"on_each_member's_sign": {"agree": 2, "disagree": 0}, "on_each_pair's_order": {"agree": 1, "disagree": 0}, "mean_difference": -0.05, "mean_absolute_difference_as_percent_of_the_mean_size": 0.0, "mean_absolute_difference_in_changes_between_members_as_percent_of_their_mean_size": 9.1}, "PBEsol against r²SCAN": {"on_each_member's_sign": {"agree": 2, "disagree": 0}, "on_each_pair's_order": {"agree": 1, "disagree": 0}, "mean_difference": 0.02, "mean_absolute_difference_as_percent_of_the_mean_size": 0.0, "mean_absolute_difference_in_changes_between_members_as_percent_of_their_mean_size": 9.1}}}, {"quantity": "shift from free pyridine's C bonded to H and 2 C, in eV", "methods_and_checks": ["Plane-wave PAW DFT in VASP 6.6.1, as the difference of total energies with and without a core hole, corrected on a surface for the hole's periodic images. Each functional takes the same structure, which r²SCAN+rVV10 in our DFT code relaxed, mostly from a learned potential's proposal. Each element's binding energies are tied to one measured line, so the functionals' agreement on their size shows little, and it's their changes between members that test them. The runs have a frozen core, and on our test molecules r²SCAN's 2p shifts of Al, Si, P and S were on average 6 to 7% larger than all-electron PySCF's, by up to 0.6 eV, and some metals' were off by as large a share or more. A small shift whose initial- and final-state parts nearly cancel can be off by a larger one. A member with unlike atoms of an element gives the sort that its note names. Unless the quantity names an element, that atom can be of another element from one member to the next, as the one that binds comes first. Outside metals each face has its own zero, its vacuum level, so a change of binding energy between faces includes that of their potentials, and spectra wouldn't show it as it stands. Members can differ in their site and coverage, and their own records have the known errors."], "members": [{"member": "bare TiN(100)", "note": "1s of C in pyridine, bonded to H and 2 C, and to Ti of the surface; the mean of 1 at -4.42 and 2 at -3.53 in r²SCAN; counted from free pyridine's C bonded to H and 2 C (the one at 291.01 eV in r²SCAN, 1.39 and 1.39 Å from its heavy neighbours) and free pyridine's C bonded to H and 2 C (the mean of 2 such atoms, at 290.70 eV in r²SCAN); its sort is unchecked against measurements", "r²SCAN": -3.83, "RPBE": -3.88, "PBEsol": -3.71}, {"member": "bare cubic TaN(100), distorted", "note": "1s of C in pyridine, bonded to H and 2 C, and to Ta of the surface; the mean of 1 at -3.45 and 2 at -2.82 in r²SCAN; counted from free pyridine's C bonded to H and 2 C (the one at 291.01 eV in r²SCAN, 1.39 and 1.39 Å from its heavy neighbours) and free pyridine's C bonded to H and 2 C (the mean of 2 such atoms, at 290.70 eV in r²SCAN); its own record has a doubt; its sort is unchecked against measurements. Here the slab is probably too thin or too distorted, so Ta's lines may be off by 0.8 eV, which can be most of a shift, and others are less sure.", "r²SCAN": -3.03, "RPBE": -3.09, "PBEsol": -2.89}], "agreement": {"margin": 0.1, "all methods": {"on_each_member's_sign": {"agree": 2, "disagree": 0}, "on_each_pair's_order": {"agree": 1, "disagree": 0}}, "RPBE against r²SCAN": {"on_each_member's_sign": {"agree": 2, "disagree": 0}, "on_each_pair's_order": {"agree": 1, "disagree": 0}, "mean_difference": -0.055, "mean_absolute_difference_as_percent_of_the_mean_size": 1.6, "mean_absolute_difference_in_changes_between_members_as_percent_of_their_mean_size": 1.3}, "PBEsol against r²SCAN": {"on_each_member's_sign": {"agree": 2, "disagree": 0}, "on_each_pair's_order": {"agree": 1, "disagree": 0}, "mean_difference": 0.13, "mean_absolute_difference_as_percent_of_the_mean_size": 3.8, "mean_absolute_difference_in_changes_between_members_as_percent_of_their_mean_size": 2.5}}}, {"quantity": "shift from free pyridine's C bonded to H, N and C, in eV", "methods_and_checks": ["Plane-wave PAW DFT in VASP 6.6.1, as the difference of total energies with and without a core hole, corrected on a surface for the hole's periodic images. Each functional takes the same structure, which r²SCAN+rVV10 in our DFT code relaxed, mostly from a learned potential's proposal. Each element's binding energies are tied to one measured line, so the functionals' agreement on their size shows little, and it's their changes between members that test them. The runs have a frozen core, and on our test molecules r²SCAN's 2p shifts of Al, Si, P and S were on average 6 to 7% larger than all-electron PySCF's, by up to 0.6 eV, and some metals' were off by as large a share or more. A small shift whose initial- and final-state parts nearly cancel can be off by a larger one. A member with unlike atoms of an element gives the sort that its note names. Unless the quantity names an element, that atom can be of another element from one member to the next, as the one that binds comes first. Outside metals each face has its own zero, its vacuum level, so a change of binding energy between faces includes that of their potentials, and spectra wouldn't show it as it stands. Members can differ in their site and coverage, and their own records have the known errors."], "members": [{"member": "bare TiN(100)", "note": "1s of C in pyridine, bonded to H, C and N, and to Ti of the surface; counted from free pyridine's C bonded to H, N and C; its sort is unchecked against measurements", "r²SCAN": -3.55, "RPBE": -3.62, "PBEsol": -3.45}, {"member": "bare cubic TaN(100), distorted", "note": "1s of C in pyridine, bonded to H, C and N, and to Ta of the surface; counted from free pyridine's C bonded to H, N and C; its own record has a doubt; its sort is unchecked against measurements. Here the slab is probably too thin or too distorted, so Ta's lines may be off by 0.8 eV, which can be most of a shift, and others are less sure.", "r²SCAN": -2.7, "RPBE": -2.78, "PBEsol": -2.58}], "agreement": {"margin": 0.1, "all methods": {"on_each_member's_sign": {"agree": 2, "disagree": 0}, "on_each_pair's_order": {"agree": 1, "disagree": 0}}, "RPBE against r²SCAN": {"on_each_member's_sign": {"agree": 2, "disagree": 0}, "on_each_pair's_order": {"agree": 1, "disagree": 0}, "mean_difference": -0.075, "mean_absolute_difference_as_percent_of_the_mean_size": 2.4, "mean_absolute_difference_in_changes_between_members_as_percent_of_their_mean_size": 1.2}, "PBEsol against r²SCAN": {"on_each_member's_sign": {"agree": 2, "disagree": 0}, "on_each_pair's_order": {"agree": 1, "disagree": 0}, "mean_difference": 0.11, "mean_absolute_difference_as_percent_of_the_mean_size": 3.5, "mean_absolute_difference_in_changes_between_members_as_percent_of_their_mean_size": 2.4}}}, {"quantity": "shift from the substrate's own line, of a surface atom that the species has changed, in eV", "methods_and_checks": ["Plane-wave PAW DFT in VASP 6.6.1, as the difference of total energies with and without a core hole, corrected on a surface for the hole's periodic images. Each functional takes the same structure, which r²SCAN+rVV10 in our DFT code relaxed, mostly from a learned potential's proposal. Each element's binding energies are tied to one measured line, so the functionals' agreement on their size shows little, and it's their changes between members that test them. The runs have a frozen core, and on our test molecules r²SCAN's 2p shifts of Al, Si, P and S were on average 6 to 7% larger than all-electron PySCF's, by up to 0.6 eV, and some metals' were off by as large a share or more. A small shift whose initial- and final-state parts nearly cancel can be off by a larger one. A member with unlike atoms of an element gives the sort that its note names. Unless the quantity names an element, that atom can be of another element from one member to the next, as the one that binds comes first. Outside metals each face has its own zero, its vacuum level, so a change of binding energy between faces includes that of their potentials, and spectra wouldn't show it as it stands. Members can differ in their site and coverage, and their own records have the known errors."], "members": [{"member": "bare TiN(100)", "note": "2p3/2 of surface Ti bonded to 5 N, and to N of the species; its sort is unchecked against measurements", "r²SCAN": 0.4, "RPBE": 0.32, "PBEsol": 0.29}, {"member": "bare cubic TaN(100), distorted", "note": "4f7/2 of surface Ta bonded to 5 N, and to N of the species; its own record has a doubt; its sort is unchecked against measurements. Here the slab is probably too thin or too distorted, so Ta's lines may be off by 0.8 eV, which can be most of a shift, and others are less sure.", "r²SCAN": 0.0, "RPBE": -0.05, "PBEsol": -0.07}], "agreement": {"margin": 0.1, "all methods": {"on_each_member's_sign": {"agree": 1, "disagree": 0, "too_close_to_tell": 1}, "on_each_pair's_order": {"agree": 1, "disagree": 0}}, "RPBE against r²SCAN": {"on_each_member's_sign": {"agree": 1, "disagree": 0, "too_close_to_tell": 1}, "on_each_pair's_order": {"agree": 1, "disagree": 0}, "mean_difference": -0.065, "mean_absolute_difference_as_percent_of_the_mean_size": 32.5, "mean_absolute_difference_in_changes_between_members_as_percent_of_their_mean_size": 7.5}, "PBEsol against r²SCAN": {"on_each_member's_sign": {"agree": 1, "disagree": 0, "too_close_to_tell": 1}, "on_each_pair's_order": {"agree": 1, "disagree": 0}, "mean_difference": -0.09, "mean_absolute_difference_as_percent_of_the_mean_size": 45.0, "mean_absolute_difference_in_changes_between_members_as_percent_of_their_mean_size": 10.0}}}]}